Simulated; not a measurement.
{"formula": "CaZr3N4", "space_group": "P6_3/mmc", "property": "relaxed structure and formation energy", "method": {"name": "r²SCAN", "program": "dft", "known_error": "On compounds other than oxides and halides in our tests, it missed measured formation enthalpies by 0.06 eV per atom and volumes by 1.6% on average. Its competing phases and elements may have used any of our builds. Put on one zero, their energies agreed within 0.13 meV per atom in nine of ten, but about one magnetic run in fifty ended in another state."}, "notes": ["A learned potential took the relaxation's first steps, and DFT finished it. No distortion of lower symmetry was looked for, except any that an order of spins or orbitals brings, so the crystal may be unstable against one.", "The hull is built from a list of measured and predicted phases of these elements, in the same method. Most of those were relaxed by a learned potential and then loosely by DFT, which in a few left the potential's cell as it was.", "In our tests the cohesive energies of 22 transition metals missed by 0.4 eV per atom on average, and a compound carries its elements' errors in proportion.", "The states at the Fermi level are averaged over about 0.1 eV.", "A label such as Zr1 counts that element's sites, in the structure's order.", "The formation energy is relative to fcc Ca, ω-Zr (lower in r²SCAN than its usual form) and N₂ molecules.", "Our list of phases has no other structure of this formula, so none was compared."], "structure": {"cell": {"a": 3.266, "c": 21.873}, "sites": [["Ca", "2c", "1/3", "2/3", 0.25], ["Zr", "2a", 0, 0, 0], ["Zr", "4f", "1/3", "2/3", 0.6219], ["N", "4e", 0, 0, 0.176], ["N", "4f", "1/3", "2/3", 0.061]], "relaxed_in": "r²SCAN", "before_relaxation": {"source": "a calculated one from the Alexandria database", "space_group": "P6_3/mmc", "cell": {"a": 3.288, "c": 22.005}, "sites": [["Ca", "2c", "1/3", "2/3", 0.25], ["Zr", "2a", 0, 0, 0], ["Zr", "4f", "1/3", "2/3", 0.622], ["N", "4e", 0, 0, 0.1764], ["N", "4f", "1/3", "2/3", 0.0609]]}}, "values": {"formation_energy_eV_per_atom": -1.846, "energy_above_hull_meV_per_atom": 19, "cohesive_energy_eV_per_atom": 6.64, "band_gap_eV": 0.0, "states_at_fermi_level_per_eV_per_atom": 0.21, "unenhanced_sommerfeld_coefficient_mJ_per_K2_per_mol_of_atoms": 0.49, "density_g_per_cm3": 6.08, "volume_Å3_per_atom": 12.63, "magnetic_order": "none", "dimensions_of_bonding": 3, "is_polar": false, "nearest_neighbours_Å": {"Zr–N": 2.23, "Ca–N": 2.48}, "neighbours": {"Ca": "6 N at 2.48 Å [CaN₆ trigonal prism]", "Zr1": "6 N at 2.31 Å and 12 Zr at 3.27 Å [ZrN₆ octahedron]", "Zr2": "6 N (3 at 2.23 and 3 at 2.31 Å) and 9 Zr at 3.27 Å [ZrN₆ octahedron, angles 88 to 94°]", "N1": "3 Zr at 2.23 Å and 3 Ca at 2.48 Å", "N2": "6 Zr at 2.31 Å"}, "shortest_distances_of_other_pairs_Å": {"Ca–Ca": 3.27, "Ca–Zr": 3.38}, "lowest_mixture_of_other_formulas": [{"formula": "CaZr2N3", "space_group": "P-3m1", "share_of_atoms": 0.75, "formation_energy_eV_per_atom": -1.836, "structure_is_from": "our own calculations"}, {"formula": "ZrN", "space_group": "P6_3/mmc", "share_of_atoms": 0.25, "formation_energy_eV_per_atom": -1.953, "structure_is_from": "our own calculations"}], "energy_above_that_mixture_meV_per_atom": 19}, "notes_on_the_results": {"notes": ["Through its 6 N, Ca shares edges with 6 Ca and 6 Zr, and corners with 6 Zr. Through its 6 N, Zr1 shares edges with 12 Zr, and corners with 6 Zr (Zr–N–Zr 180°). Through its 6 N, Zr2 shares edges with 3 Ca and 9 Zr, and corners with 3 Ca and 3 Zr (Zr–N–Zr 180°).", "The ZrN in the mixture lies 16 meV per atom below a measured form, which is in space group Fm-3m (COD 1538058).", "The relaxed crystal is itself among the listed phases, one from Alexandria.", "No lower state came from starting with parallel or opposed spins.", "Its electrons could fill whole bands, but these overlap the next by at least 1.64 eV."]}, "run_times": {"relaxation_and_ground_state": ["The learned potential PET-MAD, first guess at the structure, which DFT may not use (16 atoms): 10 s on 4 vCPUs (AMD EPYC).", "r²SCAN single point, 7 runs (16 atoms): from 11 s (288 k-points, light settings) to 27 s (242 k-points, spin-polarised, light settings) on 4 vCPUs (AMD EPYC), summing to 2.0 min.", "r²SCAN single point, 3 runs (spin-polarised, light settings): from 7 s (16 atoms, 242 k-points) to 39 s (32 atoms, 144 k-points) on 16 vCPUs (AMD EPYC), summing to 84 s.", "r²SCAN relaxation (16 atoms, 288 k-points, 6 steps): 12 s on 16 vCPUs (AMD EPYC).", "r²SCAN single point with band energies (16 atoms, 288 k-points, bands at 106 k-points): 11 s on 16 vCPUs (AMD EPYC).", "Together these used 37 vCPU-minutes."]}}